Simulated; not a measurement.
{"formula": "Ca2YPt3", "space_group": "Cmmm", "property": "relaxed structure and formation energy", "method": {"name": "r²SCAN", "program": "our DFT code", "known_error": "On alloys and other crystals with few anions or none in our tests, it missed measured formation enthalpies by 0.05 eV per atom and volumes by 1.5% on average. Its competing phases and elements may have used any of our builds. Put on one zero, their energies agreed within 0.13 meV per atom in nine of ten, but about one magnetic run in fifty ended in another state."}, "notes": ["A learned potential took the relaxation's first steps, and DFT finished it. No distortion of lower symmetry was looked for, except any that an order of spins or orbitals brings, so the crystal may be unstable against one.", "The values with spin–orbit coupling rest on a further run, with no atom moved. All the others leave it out. In our tests on six compounds, our DFT code and VASP differed by 0.01 eV per atom on average in the coupling's effect on the formation energy.", "The hull is built from a list of measured and predicted phases of these elements, in the same method. Most of those were relaxed by a learned potential and then loosely by DFT, which in a few left the potential's cell as it was.", "In our tests the cohesive energies of 22 transition metals missed by 0.4 eV per atom on average, and a compound carries its elements' errors in proportion.", "The states at the Fermi level are averaged over about 0.1 eV.", "A label such as Ca1 counts that element's sites, in the structure's order.", "The formation energy is relative to fcc Ca, hcp Y (ferromagnetic in r²SCAN, unlike the real metal; the moments lower that metal by about 40 meV per Y atom) and fcc Pt.", "Our list of phases has no other structure of this formula, so none was compared."], "structure": {"cell": {"a": 4.905, "b": 14.732, "c": 6.969}, "sites": [["Ca", "2a", 0, 0, 0], ["Ca", "2d", 0, 0, 0.5], ["Ca", "4i", 0, 0.3334, 0], ["Y", "4j", 0, 0.337, 0.5], ["Pt", "4l", 0, 0.5, 0.2547], ["Pt", "8n", 0, 0.1724, 0.2656]], "relaxed_in": "r²SCAN", "before_relaxation": {"source": "a calculated one from the Alexandria database", "space_group": "Cmmm", "cell": {"a": 4.929, "b": 14.829, "c": 7.04}, "sites": [["Ca", "2a", 0, 0, 0], ["Ca", "2d", 0, 0, 0.5], ["Ca", "4i", 0, 0.3334, 0], ["Y", "4j", 0, 0.337, 0.5], ["Pt", "4l", 0, 0.5, 0.2542], ["Pt", "8n", 0, 0.1722, 0.2652]]}}, "values": {"formation_energy_eV_per_atom": -1.08, "energy_above_hull_meV_per_atom": 24, "cohesive_energy_eV_per_atom": 5.3, "band_gap_eV": 0.0, "states_at_fermi_level_per_eV_per_atom": 0.38, "unenhanced_sommerfeld_coefficient_mJ_per_K2_per_mol_of_atoms": 0.88, "density_g_per_cm3": 9.95, "volume_Å3_per_atom": 20.98, "magnetic_order": "none", "formation_energy_with_spin_orbit_eV_per_atom": -1.022, "band_gap_with_spin_orbit_eV": 0.0, "states_at_fermi_level_with_spin_orbit_per_eV_per_atom": 0.37, "dimensions_of_bonding": 3, "is_polar": false, "nearest_neighbours_Å": {"Y–Pt": 2.92, "Ca–Pt": 2.99}, "neighbours": {"Ca1": "8 Pt (4 at 3.03 and 4 at 3.14 Å) and 6 Ca (4 at 3.47 and 2 at 3.48 Å)", "Ca2": "8 Pt (4 at 2.99 and 4 at 3.02 Å), 4 Y at 3.43 Å and 2 Ca at 3.48 Å", "Ca3": "8 Pt (2 at 3.01, 2 at 3.03 and 4 at 3.07 Å), 4 Ca at 3.47 Å and 2 Y at 3.48 Å", "Y": "8 Pt (2 at 2.92 and 6 at 2.95 Å), 4 Ca (2 at 3.43 and 2 at 3.48 Å) and 2 Y at 3.55 Å", "Pt1": "2 Y at 2.95 Å, 6 Ca (2 at 2.99 and 4 at 3.03 Å) and 6 Pt (1 at 3.42, 4 at 3.53 and 1 at 3.55 Å)", "Pt2": "3 Y (1 at 2.92 and 2 at 2.95 Å), 5 Ca at 3.01 to 3.14 Å and 5 Pt (1 at 3.27, 2 at 3.35 and 2 at 3.53 Å)"}, "lowest_mixture_of_other_formulas": [{"formula": "CaYPt2", "space_group": "Pmn2_1", "share_of_atoms": 0.667, "formation_energy_eV_per_atom": -1.172, "structure_is_by_analogy": true}, {"formula": "CaPt", "space_group": "P6_3/mmc", "share_of_atoms": 0.333, "formation_energy_eV_per_atom": -0.971, "structure_is_by_analogy": true}], "energy_above_that_mixture_meV_per_atom": 24}, "notes_on_the_results": {"notes": ["The relaxed crystal is itself among the listed phases, one from Alexandria.", "No lower state came from starting with parallel spins."]}, "run_times": {"relaxation_and_ground_state": ["The learned potential PET-MAD, first guess at the structure, which DFT may not use (12 atoms): 13 s on 4 vCPUs (AMD EPYC).", "Our DFT code, r²SCAN single point, 4 runs (12 atoms): from 15 s (48 k-points, spin-polarised) to 22 s (144 k-points, spin-polarised, light settings) on 4 vCPUs (AMD EPYC), summing to 70 s.", "Our DFT code, r²SCAN single point (12 atoms, 360 k-points): 12 s on 16 vCPUs (AMD EPYC).", "Our DFT code, r²SCAN relaxation (12 atoms, 144 k-points, 4 steps): 11 s on 16 vCPUs (AMD EPYC).", "Our DFT code, r²SCAN single point with band energies (12 atoms, 200 k-points, bands at 190 k-points): 15 s on 16 vCPUs (AMD EPYC).", "Our DFT code, r²SCAN single point with density of states (12 atoms, 72 k-points, 576-point k-mesh for the density of states): 11 s on 16 vCPUs (AMD EPYC).", "Our DFT code, r²SCAN+SOC single point with density of states (12 atoms, 72 k-points, 576-point k-mesh for the density of states): 51 s on 16 vCPUs (AMD EPYC).", "Together these used 32 vCPU-minutes."]}}